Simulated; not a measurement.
{"formula": "V12RuGa3", "space_group": "Pmmm", "property": "Mössbauer parameters", "of": {"nucleus": "99Ru"}, "method": {"name": "r²SCAN", "program": "dft", "known_error": "In our tests its isomer shifts missed 11 measured ones by 0.06 mm/s on average, of a range of 1.9."}, "notes": ["The parameters are for atoms at rest. Velocities are for the γ ray of 89.4 keV. The coupling is eQVzz, for the excited level's tabulated quadrupole moment Q of +231 mb (Stone, IAEA, INDC(NDS)-0833, 2021).", "The hyperfine field rests on the calculated magnetic order, leaves out its orbital and dipolar parts, which can be as large, and isn't given as a value. In our tests on two oxides, with parallel spins, it was 0.9 and 2.9 times the measured one.", "The isomer shift is against Ru metal, from the density at the nucleus by a straight line that is fitted to the measured shifts of 11 sites. Four of those are complex ions, which we calculated in salts of our own choice. We haven't compared this nucleus's calculated couplings with measured ones.", "The gradients are those of the magnetic state, whose order, uneven filling of the orbitals or slight distortion can give a site a gradient or an asymmetry that the structure's symmetry forbids."], "caution": "The crystal's structure or ground state is in some doubt; see the notes after the results.", "values": {"sites": {"Ru": {"isomer_shift_mm_per_s": 0.41, "quadrupole_coupling_mm_per_s": -0.14, "Vzz_1e21_V_per_m2": -1.78, "asymmetry": 0.25, "Vzz_axis": "along b", "contact_hyperfine_field_T": null}}}, "structure": {"cell": {"a": 4.736, "b": 4.762, "c": 9.508}, "sites": [["V", "2i", 0.2534, 0, 0], ["V", "2j", 0.2499, 0, 0.5], ["V", "2r", 0, 0.5, 0.119], ["V", "2r", 0, 0.5, 0.3696], ["V", "4v", 0.5, 0.2553, 0.2474], ["Ru", "1f", 0.5, 0.5, 0], ["Ga", "1h", 0.5, 0.5, 0.5], ["Ga", "2q", 0, 0, 0.2501]], "relaxed_in": "r²SCAN", "starting_structure": "a calculated one from the Alexandria database"}, "ground_state": {"method": "r²SCAN", "program": "dft", "energy_above_hull_meV_per_atom": 32, "magnetic_order": "antiferromagnetic"}, "notes_on_the_results": {"notes": ["At Ru the calculation gives a contact hyperfine field of zero.", "By Löwdin's projections, Ru's d orbitals hold 7.33 electrons, and dxy + dx²−y² − (dxz + dyz)/2 − dz² is −0.01, with z along the axis of Vzz. These counts move charge from anions to cations, so they compare only between sites with like neighbours, and to about 0.03 electron. A positive imbalance makes Vzz more positive, but uneven p orbitals, which aren't counted, often outweigh it.", "The remaining notes are on the crystal's structure and ground state.", "DFT often gives a metal weak moments that the real one lacks, so this one's may not be real."]}, "run_times": {"this_property": ["r²SCAN single point with electric field gradients, 2 runs (16 atoms, spin-polarised): 3.5 min (448 k-points) and 5.4 min (900 k-points) on 16 vCPUs (AMD EPYC).", "r²SCAN single point (16 atoms, 448 k-points, spin-polarised): 3.2 min on 16 vCPUs (AMD EPYC).", "Together these used 3.2 vCPU-hours."]}}